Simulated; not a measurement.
{"formula": "RbLaPtO3", "space_group": "C2/m", "property": "effective masses", "method": {"name": "r²SCAN without spin–orbit coupling or phonons, as the bare bands' conductivity masses, averaged over each edge's carriers at 300 K", "program": "The DFT code and BoltzTraP2 26.3.1"}, "notes": ["A carrier's mass is the harmonic mean over directions.", "The distance to the next band is the least at one k-point, among the states within 0.1 eV of the edge.", "Spin–orbit coupling on its heavy atoms can change the masses markedly.", "Values are capped at 50 mₑ. A heavier mass is only rough, and the interpolation's noise can make it far too light.", "Coordinates of k are in the reciprocal axes of the conventional cell."], "caution": "Some of these results are doubtful; see the notes after them.", "structure": {"cell": {"a": 13.525, "b": 3.992, "c": 7.918, "beta": 105.54}, "sites": [["Rb", "4i", 0.1388, 0, 0.0611], ["La", "4i", 0.1507, 0, 0.5806], ["Pt", "4i", 0.4918, 0, 0.7144], ["O", "4i", 0.0073, 0, 0.3171], ["O", "4i", 0.3327, 0, 0.6307], ["O", "4i", 0.3512, 0, 0.2277]], "relaxed_in": "r²SCAN", "starting_structure": "a calculated one from the Alexandria database"}, "values": {"electron_mass_mₑ": 0.42, "electron_masses_by_direction_mₑ": {"along b": 0.14, "along a": 3.5, "normal to the ab plane": "over 50"}, "electron_density_of_states_mass_mₑ": 2.1, "effective_density_of_conduction_states_at_300_K_per_cm3": 7.8e+19, "conduction_bottom_at": "zone-boundary point k = (1, 0, 0)", "distance_to_the_next_conduction_band_eV": 0.12, "hole_mass_mₑ": 2.6, "hole_masses_by_direction_mₑ": {"along b": 0.89, "along c": 24, "normal to the bc plane": "over 50"}, "hole_density_of_states_mass_mₑ": 7.1, "effective_density_of_valence_states_at_300_K_per_cm3": 4.7e+20, "valence_top_at": "zone-boundary point k = (0.5, 0.5, 0)", "distance_to_the_next_valence_band_eV": 0.26}, "ground_state": {"method": "r²SCAN", "program": "dft", "energy_above_hull_meV_per_atom": 28, "magnetic_order": "none"}, "notes_on_the_results": {"notes": ["Electrons, whose edge lies at the zone-boundary point k = (1, 0, 0): 0.14 mₑ along b, 3.55 along a and 200 normal to the ab plane, with a harmonic mean of 0.42. Their density-of-states mass, with all bands and valleys, is 2.12 mₑ. At the edge's own wavevector, the next band lies 0.23 eV higher. Among the states within 0.1 eV of the edge, that vertical distance falls to about 0.12 eV.", "Holes, whose edge lies at the zone-boundary point k = (0.5, 0.5, 0): 0.89 mₑ along b, 23.6 along c and 270 normal to the bc plane, with a harmonic mean of 2.57. Their density-of-states mass, with all bands and valleys, is 7.06 mₑ. At the edge's own wavevector, the next band lies 0.29 eV lower. Among the states within 0.1 eV of the edge, that vertical distance falls to about 0.26 eV.", "The gap of these bands, 0.89 eV, is well under HSE06's with spin–orbit coupling, 2.28, so a light band's mass is probably too light.", "The remaining notes are on the crystal's structure and ground state.", "In our tests on compounds of Rh, Ir, Pd, Pt or Au with oxygen or a halogen, so narrow a gap in r²SCAN was typically 45 to 65% narrower than HSE06's, which may itself be too wide."], "on_the_method": {"known_error": "These bands' gap is far from HSE06's, which our tests don't cover, and a light band's mass can then be off by a factor of two or more."}}, "run_times": {"this_property": ["r²SCAN single point with band energies, 5 runs (12 atoms, 120 k-points): from 11 s (bands at 80 k-points) to 48 s (bands at 320 k-points) on 16 vCPUs (Intel Xeon), summing to 1.9 min.", "BoltzTraP2, band interpolation and Boltzmann transport (12 atoms, 5 bands, 590 irreducible k-points): 5 s on 4 vCPUs (AMD EPYC).", "Together these used 30 vCPU-minutes."]}}